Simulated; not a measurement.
{"fragment": "Ti(N(CH3)2)2Cl2", "formula": "TiC4H12N2Cl2", "covered_by": "Cl*, 12 in the cell, or 8.8 a nm²", "face": "C54-TiSi₂(111)", "about": "Part of a network of reactions for the thermal atomic layer deposition of TiSi2 on itself. The slab was cut from the crystal at rev-vdW-DF2's lattice (a = 4.805, b = 8.267, c = 8.541 Å), and is 6.9 Å thick, with its lowest 42% of atoms held and Si outermost. In rev-vdW-DF2 it had the lowest surface energy of 26 endings of 9 low-index faces that aren't polar, each in its smallest cell, at chemical potentials midway between those of the film's equilibria with its two neighbouring solids. In rev-vdW-DF2's tests of this slab with Cl, CO and an adatom, a finer k-mesh than the energies' moved an energy of adsorption by up to 0.01 eV (1.1%), a wider cell (where the site was the same) by 0.006 eV (0.5%), and more held layers by 0.04 eV (3.5%), where the percentages are of those energies' mean size. The film is taken to be this form of the crystal, though it may grow in another, or be amorphous.", "method": "Plane-wave PAW DFT in our DFT code. rev-vdW-DF2 made the structures and vibrations, from starts that learned potentials proposed, and r²SCAN+rVV10, optB88-vdW and RPBE are single points on those structures. optB88-vdW is close kin to rev-vdW-DF2, so their agreement shows little. RPBE has no dispersion, so it binds large fragments too weakly, to the slab and to each other. A star marks what is adsorbed. Energies are electronic, with no zero-point energy unless they say so. PET-MAD ran with D3 dispersion. The slab is Ti24Si48, with its lowest 30 atoms held, in a cell of 1.36 nm² by 30 Å, with a dipole correction. Its k-mesh is 2×2 shifted for structures and 3×3 for energies, which are extrapolated from a Gaussian smearing of 0.2 eV. Each energy had a search for lower electronic states. rev-vdW-DF2's also tested for a magnet, and the other methods have spin only where it found one. In a bond or a structure the slab's atoms are marked (s) and the layer's (l), and z is from the slab's highest atom under the layer alone. Atoms count as bonded within 1.22 times the sum of their covalent radii plus 0.1 Å, and hollows of different stacking aren't told apart. Wavenumbers are with the slab held still, so by the reduced mass the stretch of a bond to one of its atoms is too low, by up to about half where that atom is much the lighter. The layer is held still too, so the stretch of a heavy atom's bond to one of its light atoms can be several times too low. The layer's copies are spectators, and whatever the equation names is added to them. Every structure has that same count, which stay whole on the slab but are arranged anew, and its energy is taken against the layer alone, as its own search arranged it, which needn't be the lowest way. What is added can squeeze the spectators into the rest of a small cell, which can cost more than on a wide face at this coverage. Only a metal atom that is added, bare or in a complex, may bond to spectators, and not if one of its ligands is their like. Any other bond to one counts as another species, and so as another step. Whether such a layer would form, or last at a process's temperature, isn't tested here.", "the_layer_alone_in_rev-vdW-DF2": {"copies_by_their_bonds": {"Cl to 1 Si and 1 Ti": 5, "Cl to 1 Si": 5, "Cl to 1 Si and 2 Ti": 2}, "it_rebuilds_the_face": "It moves atoms of the slab by up to about 1.8 Å."}, "known_errors": ["Against 9 binding energies of H, O and small molecules on Ru, Rh and Ir, derived from measurements, the mean absolute error was 0.33 eV (29% of the mean size) in rev-vdW-DF2, 0.49 (43%) in r²SCAN+rVV10, 0.33 (29%) in optB88-vdW and 0.29 (25%) in RPBE. In rev-vdW-DF2, all of them were too strong. RPBE's error is mostly that of NH₃ and two alkanes, which it binds too weakly or not at all. In rev-vdW-DF2, 7 differences between them of over 0.2 eV (0.61 on average) were 25% off, and 100% had the right sign. So rev-vdW-DF2 missed our pass mark (0.2 eV and 25%, with differences under 50% off and 85% right in sign). Trends between faces are barely tested. No measured case had a halogen, a precursor or a large ligand, or was on Mo or a compound.", "In all 26 whole reactions that were checked against tabulated enthalpies (of metal halides, carbonyls and RuO₄), all four methods put the way from the gaseous precursor to the film too far uphill, by a mean 1.6 to 1.9 eV a molecule (47% to 57% of the mean size). Their spread doesn't show this error, and how it's shared among the steps is unknown.", "That check is of clean faces. Among spectators only two values were checked, water's binding among O on Ru and CO's barrier to burning among O on Rh (with 0.44 of a layer, against the measured 0.5), and the mean absolute error was 0.18 eV (20% of the mean size) in rev-vdW-DF2, 0.33 (37%) in r²SCAN+rVV10, 0.18 (21%) in optB88-vdW and 0.27 (30%) in RPBE. These are too few for a pass.", "A lower arrangement may exist. A fragment that is no step's reactant has seldom had such a start.", "Of 161 random states and tops on covered faces, a search twice as long from another seed found one lower by over 0.1 eV for 29 (18%), by 1.12 eV at most, and only a higher one for 25. It found one for 1 of the 2 that had none.", "In 14 random cases with no spin in the narrower cells, VASP's r²SCAN+rVV10 gave the saddles' heights over their two ends within 0.008 eV of this program's on average (1.0% of their mean size), and 0.04 eV at worst."], "search": "The learned potential PET-MAD relaxed 112 starts, and then 96 changes to the lowest. The starts brought the free molecule down onto the layer or into a hole in it, or took its poses from the clean face, so a lower form may lie behind a barrier. Some were set aside, as it bonded to a spectator (19 starts); one of the slab's atoms left its site (15 starts); a spectator rose out of contact with the slab (9 starts). Another learned potential relaxed the lowest again. DFT relaxed 6 of the proposed structures.", "reaction": "Ti(N(CH3)2)2Cl2(g) → Ti(N(CH3)2)2Cl2*", "its_energy_eV": {"covered": {"rev-vdW-DF2": -0.55, "r²SCAN+rVV10": -0.61, "optB88-vdW": -0.78, "RPBE": 0.39, "range": "1.17 eV, 201% of their mean size (0.23 eV without RPBE)", "signs": "differ, but only by RPBE's"}, "clean": {"rev-vdW-DF2": -1.73, "r²SCAN+rVV10": -1.84, "optB88-vdW": -1.83, "RPBE": 0.17}}, "rise_from_the_clean_face_eV": {"rev-vdW-DF2": 1.18, "r²SCAN+rVV10": 1.23, "optB88-vdW": 1.05, "RPBE": 0.22, "range": "1.01 eV, 110% of their mean size (0.18 eV without RPBE)", "signs": "agree"}, "in_rev-vdW-DF2": {"bonded": "it lies clear of the slab", "bonded_on_the_clean_face": "Ti to 2 Si and 1 Ti; N to 1 Si (×2)", "bonds_to_the_slab_Å": "none, and the nearest contact is 3.84 Å", "own_bonds_Å": {"Ti1–N6": 1.87, "C2–N6": 1.45, "N6–C7": 1.46, "Ti1–N15": 1.88, "C11–N15": 1.45, "N15–C16": 1.46, "Ti1–Cl20": 2.27, "Ti1–Cl21": 2.24}, "bader_charge_e": 0.02, "bader_charges_e": {"Ti1": 1.93, "C2": 0.34, "N6": -1.1, "C7": 0.32, "C11": 0.36, "N15": -1.09, "C16": 0.33, "Cl20": -0.62, "Cl21": -0.59}, "work_function_eV": {"the_layer_alone": 5.45, "with_it": 4.82}, "wavenumbers_cm-1": "11 21 29 38 42 43 64 72 91 97 107 115 124 149 184 195 201 226 252 287 306 311 327 390 446 578 599 938 943 1041 1043 1049 1054 1099 1102 1136 1153 1244 1246 1386 1390 1409 1411 1414 1417 1426 1431 1434 1439 1453 1458 2877 2879 2883 2887 2915 2921 2931 2949 2982 2989 3028 3029", "to_the_nearest_spectators_Å": ["H8–Cl(l) 2.94", "H5–Cl(l) 2.95", "H4–Cl(l) 3.01"], "structure_Å": "Ti1 0.00 0.00 4.35; C2 1.58 2.37 3.34; H3 2.25 2.99 3.96; H4 0.58 2.84 3.31; H5 1.99 2.36 2.31; N6 1.49 1.02 3.86; C7 2.77 0.33 3.91; H8 3.25 0.31 2.91; H9 3.46 0.84 4.61; H10 2.65 -0.71 4.24; C11 1.30 -0.20 7.11; H12 2.08 0.43 6.66; H13 1.77 -1.14 7.46; H14 0.89 0.32 7.99; N15 0.25 -0.48 6.15; C16 -0.83 -1.30 6.68; H17 -1.60 -1.47 5.91; H18 -1.32 -0.80 7.54; H19 -0.45 -2.28 7.01; Cl20 -0.09 -1.92 3.16; Cl21 -1.87 1.23 4.23; Cl(l) 3.61 -2.24 1.52; Cl(l) 1.51 4.77 0.67; Cl(l) -1.46 4.36 1.71"}, "notes": ["Ti(N(CH3)2)2Cl2* is bound differently on the clean face (Ti to 2 Si and 1 Ti; N to 1 Si (×2)), so the two faces' values are of unlike states."], "notes_on_the_results": {"doubts": ["Ti(N(CH3)2)2Cl2*, with the layer, moves an atom of the slab by about 2.01 Å, so it doesn't simply lie on the face as that was cut."]}, "run_times": ["a search for a fragment's layers with the learned potential PET-MAD (96 atoms): 2,036 s on 16 vCPUs (AMD EPYC).", "anneals by molecular dynamics, and relaxations with a learned potential, and not DFT (84 atoms): 110 s on one shared H100.", "relaxations with a learned potential, and not DFT, 2 runs (84 to 105 atoms): 1 to 3 s each on one shared H100.", "rev-vdW-DF2 relaxation of a slab in our DFT code, 11 runs (84 to 105 atoms): 70 to 820 s each on 16 vCPUs (AMD EPYC, Intel Xeon).", "rev-vdW-DF2 single point on a slab in our DFT code, with a search for lower electronic states, 6 runs (84 to 105 atoms): 18 to 853 s each on 16 vCPUs (AMD EPYC, Intel Xeon).", "a search for a fragment's poses with the learned potential PET-MAD (93 atoms): 564 s on 16 vCPUs (AMD EPYC).", "a search for a fragment's poses among spectators with the learned potential PET-MAD (105 atoms): 1,001 s on 16 vCPUs (Intel Xeon).", "r²SCAN+rVV10 single point on a slab in our DFT code, with a search for lower electronic states, 3 runs (84 to 105 atoms): 146 to 268 s each on 16 vCPUs (AMD EPYC).", "optB88-vdW single point on a slab in our DFT code, with a search for lower electronic states, 3 runs (84 to 105 atoms): 40 to 91 s each on 16 vCPUs (AMD EPYC, Intel Xeon).", "RPBE single point on a slab in our DFT code, with a search for lower electronic states, 3 runs (84 to 105 atoms): 43 to 121 s each on 16 vCPUs (AMD EPYC, Intel Xeon).", "rev-vdW-DF2 force constants of an adsorbate by finite differences in our DFT code, 4 runs (105 atoms): 573 to 1,728 s each on 16 vCPUs (AMD EPYC, Intel Xeon)."]}